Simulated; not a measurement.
{"conductor": "TiSi2 (C54)", "space_group": "Fddd", "boundary": "(101) twin boundary", "disorientation_deg": 59, "series": ["The resistance of grain boundaries in TiSi2 (C54): twins by 180° about the boundary's normal", "The resistance of the (101) twin boundary in C54 conductors"], "method": "Landauer transmission at zero bias between two semi-infinite perfect crystals, from plane-wave PAW DFT in our DFT code, in r²SCAN, PBEsol and LAK (the meta-GGA of Lebeda, Aschebrock and Kümmel), all on one structure. The junction's potential comes from a slab of 138 atoms, with about 15 Å or more of each crystal, k-points that span 38 Å or more, a Gaussian smearing of 0.1 eV and no search for lower electronic states. The program then solved that slab again with Fermi–Dirac occupations at 300 K, on k-points that it chose for an error of 1% in the resistance (96 inequivalent ones in r²SCAN, where the table of runs counts the first run's). Each crystal's potential comes from a bulk run of its own. The plane waves fade out smoothly around 360 eV in r²SCAN, 330 eV in PBEsol and 570 eV in LAK. The conductance per area, G, is averaged over the electrons' energies at 300 K, with the atoms at rest, and is summed over 678 inequivalent k-points in r²SCAN, which the program refined. With G₁ and G₂ the perfect crystals' ballistic conductances, the specific resistance is 1/G − (1/G₁ + 1/G₂)/2, a formula that takes the arriving electrons' directions to be randomised. 1 fΩ m² is 10⁻¹⁵ Ω m².", "structure_found_by": "The clean boundary is flat, ordered and at 0 K. 928 trials on interatomic potentials, ranked by the learned potential PET-MAD, proposed its forms, at the crystal's own composition. r²SCAN relaxed the best in a periodic bicrystal, whose boundaries are about 14 Å apart, and this is the lowest that ended soundly, or the simplest that ties with it. It was then set between two perfect crystals at r²SCAN's lattice, which were held at the offset of that bicrystal's grains, and r²SCAN relaxed the 19 Å between them again, in a slab with about 7 Å or more of each.", "tests": "On 15 ordered grain boundaries in 11 conductors, 25 Å of each crystal in the slab changed the resistance by at most 0.5%. Relaxing a region about 10 Å thicker around each of those boundaries changed its resistance by at most 2%. As a second code, SIESTA with TBtrans repeated 200 of our smaller ordered boundaries in PBEsol, on the same structures and by the same formula. Of those, 95 had a guest, and 183 were drawn at random. It gave no result on 2 more. Our DFT code's whole resistance differed from SIESTA's by a median 1.3%, and by at most 20%.", "lab_check": "We found no usable measurement of the resistance of a boundary or fault in such a compound. On elemental metals' clean boundaries this method missed its lab check, as in earlier studies, since real polycrystals resisted up to several times as much.", "results": {"r²SCAN": {"specific_resistance_fOhm_m2": 0.952, "conductance_per_fOhm_m2": 0.3989, "perfect_crystal's_ballistic_conductance_per_fOhm_m2": 0.643, "percent_of_channels_reflected": 38.0, "program's_estimate_of_the_k_sum's_error_in_the_conductance_percent": 0.5}, "PBEsol": {"specific_resistance_fOhm_m2": 0.942, "conductance_per_fOhm_m2": 0.4002, "perfect_crystal's_ballistic_conductance_per_fOhm_m2": 0.642, "percent_of_channels_reflected": 37.7, "program's_estimate_of_the_k_sum's_error_in_the_conductance_percent": 0.5}, "LAK": {"specific_resistance_fOhm_m2": 0.935, "conductance_per_fOhm_m2": 0.4032, "perfect_crystal's_ballistic_conductance_per_fOhm_m2": 0.647, "percent_of_channels_reflected": 37.7, "program's_estimate_of_the_k_sum's_error_in_the_conductance_percent": 0.5}}, "range_across_methods_as_percent_of_their_mean": 1.9, "resistivity_that_one_such_boundary_across_a_line_every_10_nm_would_add_uOhm_cm": {"r²SCAN": 9.52, "PBEsol": 9.42, "LAK": 9.35}, "copper_calculated_likewise": {"boundary": "Σ5 (210)[001] symmetric tilt boundary", "specific_resistance_fOhm_m2": {"r²SCAN": 0.142, "PBEsol": 0.14, "LAK": 0.146}, "this_boundary's_over_that": {"r²SCAN": 6.7, "PBEsol": 6.7, "LAK": 6.4}}, "the_boundary": {"about": "In r²SCAN, for the clean boundary in the periodic bicrystal. A bond joins unlike atoms within 3.47 Å. An atom is disturbed if its neighbours lie, as a root mean square, over a tenth of the shortest bond from their places in either grain.", "lattice_constants_A": [4.779, 8.228, 8.521], "energy_J_m2": 0.306, "excess_volume_A3_per_A2": -0.12, "repeat's_area_A2": 40.2, "the_boundary's_plane_is": "a mirror", "disturbed_atoms_per_nm2": 14.9, "net_bonds_missing_per_nm2": 0.0, "shortest_distances_A": {"bicrystal": {"Si–Si": 2.5, "Si–Ti": 2.52, "Ti–Ti": 3.14}, "bulk": {"Si–Si": 2.52, "Si–Ti": 2.55, "Ti–Ti": 3.19}}}, "its_electrons": {"method": "r²SCAN", "percent_reflected_at_0.15_eV_below_the_Fermi_level_at_it_and_0.15_eV_above": [36, 38, 38], "least_and_most_Bader_charge_e": {"between_the_crystals": {"Ti": [1.21, 1.25], "Si": [-0.68, -0.59]}, "in_the_lower_crystal": {"Ti": 1.25, "Si": -0.62}}}, "structure": {"repeat_in_the_plane_A": [[8.228, 0.0, 0.0], [0.0, 4.885, 0.0]], "lower_crystal": {"fills_the_heights_below_A": 5.151, "vectors_A": [[0.0, 4.885, 0.0], [-8.228, 0.0, 0.0], [4.114, -1.1688, 2.0841]], "atoms_A": [["Ti", 9.256, 6.796, 10.361], ["Ti", 7.199, 5.522, 8.277], ["Si", 3.805, 4.248, 6.193], ["Si", 6.48, 4.248, 6.193], ["Si", 4.423, 5.522, 8.277], ["Si", 9.976, 5.522, 8.277]]}, "atoms_between_A": [["Ti", 1.023, 4.243, 6.187], ["Ti", 3.091, 1.8, 6.187], ["Si", 0.313, 1.8, 6.184], ["Si", 5.862, 1.81, 6.195], ["Si", 3.801, 4.242, 6.184], ["Si", 6.48, 4.252, 6.195], ["Si", 2.362, 3.072, 8.263], ["Si", 1.752, 0.629, 8.263], ["Si", 7.917, 3.078, 8.264], ["Si", 4.425, 0.635, 8.264], ["Ti", 5.143, 3.081, 8.287], ["Ti", 7.199, 0.638, 8.287], ["Ti", 3.086, 4.346, 10.339], ["Ti", 1.028, 1.904, 10.339], ["Si", 0.308, 4.343, 10.333], ["Si", 3.806, 1.901, 10.333], ["Si", 6.469, 1.927, 10.369], ["Si", 5.873, 4.37, 10.369], ["Si", 2.356, 0.735, 12.401], ["Si", 1.758, 3.177, 12.401], ["Si", 7.939, 0.745, 12.43], ["Si", 4.403, 3.187, 12.43], ["Ti", 7.192, 3.185, 12.487], ["Ti", 5.15, 0.742, 12.487], ["Si", 5.773, 2.214, 14.47], ["Si", 0.41, 2.011, 14.47], ["Si", 3.704, 4.453, 14.47], ["Si", 6.569, 4.656, 14.47], ["Ti", 3.07, 2.012, 14.47], ["Ti", 1.044, 4.454, 14.47], ["Ti", 7.192, 3.185, 16.453], ["Ti", 5.15, 0.742, 16.453], ["Si", 7.939, 0.745, 16.51], ["Si", 4.403, 3.187, 16.51], ["Si", 2.356, 0.735, 16.539], ["Si", 1.758, 3.177, 16.539], ["Si", 6.469, 1.927, 18.571], ["Si", 5.873, 4.37, 18.571], ["Si", 3.806, 1.901, 18.607], ["Si", 0.308, 4.343, 18.607], ["Ti", 3.086, 4.346, 18.601], ["Ti", 1.028, 1.904, 18.601], ["Ti", 5.143, 3.081, 20.653], ["Ti", 7.199, 0.638, 20.653], ["Si", 7.917, 3.078, 20.676], ["Si", 4.425, 0.635, 20.676], ["Si", 1.752, 0.629, 20.677], ["Si", 2.362, 3.072, 20.677], ["Ti", 3.091, 1.8, 22.753], ["Ti", 1.023, 4.243, 22.753], ["Si", 3.801, 4.242, 22.756], ["Si", 6.48, 4.252, 22.745], ["Si", 0.313, 1.8, 22.756], ["Si", 5.862, 1.81, 22.745]], "upper_crystal": {"fills_the_heights_above_A": 23.789, "vectors_A": [[0.0, -4.885, 0.0], [8.228, 0.0, 0.0], [-4.114, 1.1688, 2.0841]], "atoms_A": [["Ti", -1.028, -1.911, 24.831], ["Ti", 1.028, -0.637, 22.747], ["Si", 4.423, 0.637, 20.663], ["Si", 1.748, 0.637, 20.663], ["Si", 3.805, -0.637, 22.747], ["Si", -1.748, -0.637, 22.747]]}}, "run_times": ["r²SCAN relaxation between two leads, in our DFT code (90 atoms): 9 s on one H200.", "r²SCAN transmission in our DFT code (138 atoms): 110 s on one H200.", "PBEsol transmission in our DFT code (138 atoms): 109 s on one H200.", "LAK transmission in our DFT code (138 atoms): 204 s on one H200."]}